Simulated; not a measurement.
{"formula": "Sc6CoIn2", "space_group": "P-62m", "property": "a calculation that gave no result", "of": {"calculation": "a calculation of field gradients", "settings": {"element": "In", "spin_orbit": false}}, "method": {"name": "a calculation of field gradients, for the crystal as relaxed in r²SCAN", "program": "dft"}, "notes": ["The remaining notes are on the crystal's structure and ground state.", "r²SCAN puts the magnetic metals Cr, Fe and Co too low in energy beside many of their compounds, so one that has been made can seem unstable, most of all where that element is among its competing phases.", "r²SCAN can give a metal moments that are too large, or that the real one lacks, and can choose the wrong order."], "structure": {"cell": {"a": 8.162, "c": 3.455}, "sites": [["Sc", "3f", 0.3875, 0, 0], ["Sc", "3g", 0.7589, 0, 0.5], ["Co", "1a", 0, 0, 0], ["In", "2d", "1/3", "2/3", 0.5]], "relaxed_in": "r²SCAN", "starting_structure": "a calculated one from the Alexandria database"}, "ground_state": {"method": "r²SCAN", "program": "dft", "energy_above_hull_meV_per_atom": 32, "magnetic_order": "ferromagnetic"}, "notes_on_the_results": {"notes": ["The electrons settled in another state when they were calculated again."]}, "run_times": {"this_calculation": ["r²SCAN single point with electric field gradients, 5 runs (9 atoms, spin-polarised): from 2.5 min (1,152 k-points) to 9.8 min (2,400 k-points) on 16 vCPUs (AMD EPYC), summing to 28 min."]}}